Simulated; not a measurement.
{"subject": "Segregation of Ti to the coincidence interface of Ir(111) with O-terminated α-quartz SiO2(0001)", "series": ["Guests at the coincidence interface of Ir(111) with O-terminated α-quartz SiO2(0001), in which the guest changes", "Ti at the interfaces of Ir (fcc), in which the other material or the faces that meet changes"], "method": "Plane-wave PAW r²SCAN, at a cutoff of 570 eV, with no spin–orbit coupling, zero-point energy or entropy. The periodic cell has 146 sites and one guest for every 0.83 nm² of the interface, 9.8 Å from its images. Its size is fixed, and its second interface, whose atoms are held, is 12.7 Å away across the Ir. The learned potential PET-MAD proposed forms at the interface from 41 starts. r²SCAN relaxed 9 of those forms, mostly the likeliest to be lowest. The perfect crystal, in a cell of 108 sites, was searched likewise. The starts had the guest both on sites and in holes, and an atom that it replaces goes to the perfect crystal. A guest beside a vacancy wasn't tried, and a large one may lie lower there. Nor was it tried on the sites of the SiO2 or inside that, where it may lie lower. Relaxations ran to 0.015 eV/Å, looser than the program's default, on 6 k-points with a Gaussian smearing of 0.25 eV. Each energy is a single point on 31 k-points, at a smearing of 0.15 eV, with a search for lower electronic states, extrapolated to no smearing. In those the program solves a few k-points and interpolates to the rest, which isn't its default, and the search's trials take a coarser mesh. The other cells' meshes are about as dense. The other methods are such single points on r²SCAN's lowest structures, scaled to their own volume of Ir: PBEsol (510 eV, lengths × 0.9959) and RPBE (510 eV, lengths × 1.011). Neighbours are an element's atoms up to 1.25 times as far as its nearest. A segregation energy is a form's energy less that of the guest's lowest form in the perfect crystal, so a negative one means that the interface binds it. Whether the guest would dissolve or precipitate isn't tested.", "known_errors": "In our tests on 6 cases at interfaces, twice the area moved the lowest segregation energy by 0.04 eV on average (8% of the mean size, and at most 0.11 eV), and the change in the work of separation by 0.07 eV on average (8% of the mean size, and at most 0.18 eV). Harder searches on other potentials found a form over 0.05 eV lower, in the bulk or at the interface, in none of 20 random cases, and on the faces in 4 of 20. None of those tests had a compound wire or SiO2. ", "lab_check": "Too few measurements could be compared to pass or fail our segregation energies at interfaces. Against the only one, a loosely measured enthalpy at Al's interface with Al₂O₃, r²SCAN bound the guest too weakly, by 57% of the measured size.", "clean_interface": {"method": "r²SCAN", "surface_cells_of_wire_and_partner": [13, 4], "angle_between_their_shortest_lattice_vectors_deg": 13.9, "wire_strain_percent": 0, "partner_principal_strains_percent": [-0.4, -0.4], "wire_thickness_A": 12.7, "partner_thickness_A": 11.1, "wire_atoms_in_a_full_layer": 13, "wire_atoms_added_at_the_interface": 0, "wires_outer_layers": [{"atoms": 13, "spacing_from_the_partners_first_layer_A": 1.86}], "pairs_across_the_interface": {"Ir-O": {"shortest_A": 1.94, "within_2.48_A": {"pairs_per_nm2": 14.4, "mean_A": 2.1}}, "Ir-Si": {"shortest_A": 3.01, "within_3.02_A": {"pairs_per_nm2": 1.2, "mean_A": 3.01}}}, "work_of_parting_one_layer_within_the_wire_J_m2": 5.17, "bonds_that_the_partners_bare_face_formed_A": {"O-O": [1.6, 1.61, 1.61, 1.61]}, "partner": "Every layer of it has distorted, by 0.25 to 0.74 Å.", "found_by": "learned potentials' searches over translations and the number of the wire's atoms, with the lowest forms relaxed in r²SCAN. The orientation and termination were chosen, and the interface was kept sharp."}, "doubts": ["Some of these results are doubtful; see the notes after them."], "in_the_perfect_crystal": [{"form": "in place of Ir", "r²SCAN": {"site_without_the_guest": {"neighbours": "12 Ir at a mean 2.72 Å", "Voronoi_volume_A3": 14.2}, "guest_to_neighbours_A": {"Ir": [2.7, 2.7, 2.7, 2.7, 2.7, 2.7, 2.7, 2.71, 2.71, 2.71, 2.71, 2.71]}, "guest_Voronoi_volume_A3": 14.0, "largest_move_of_the_host_A": 0.03, "guest_Bader_charge_e": 1.62}}], "at_the_interface": [{"form": "interstitial, 1.3 Å from the plane, towards the SiO2", "such_places_per_nm2": 1.2, "r²SCAN": {"nearest_site_of_the_clean_cell_A": 1.95, "guest_to_neighbours_A": {"O": [1.88, 1.88, 1.95, 2.26], "Ir": [2.41, 2.96, 3.01]}, "guest_Voronoi_volume_A3": 11.3, "largest_move_of_the_host_A": 1.1, "guest_Bader_charge_e": 2.03, "segregation_energy_eV": -2.92}}, {"form": "in place of Ir, 0.7 Å from the plane", "such_places_per_nm2": 1.2, "r²SCAN": {"site_without_the_guest": {"neighbours": "2 O at a mean 2.15 Å and 9 Ir at a mean 2.79 Å", "Voronoi_volume_A3": 13.6}, "guest_to_neighbours_A": {"O": [1.94, 1.96], "Ir": [2.66, 2.68, 2.73, 2.8, 2.82, 2.82, 3.1, 3.13, 3.13]}, "guest_Voronoi_volume_A3": 13.5, "largest_move_of_the_host_A": 0.12, "guest_Bader_charge_e": 1.85, "segregation_energy_eV": -2.07}}, {"form": "in place of Ir, 0.2 Å from the plane, towards the SiO2", "such_places_per_nm2": 1.2, "r²SCAN": {"site_without_the_guest": {"neighbours": "2 O at a mean 2.54 Å and 9 Ir at a mean 2.70 Å", "Voronoi_volume_A3": 14.3}, "guest_off_that_site_A": 1.26, "guest_to_neighbours_A": {"O": [1.97, 2.0, 2.09, 2.09]}, "guest_Voronoi_volume_A3": 12.7, "largest_move_of_the_host_A": 0.76, "guest_Bader_charge_e": 2.0, "segregation_energy_eV": -2.05}}, {"form": "off its site, 0.8 Å from the plane, towards the SiO2, with one Ir site left empty 2.0 Å away", "such_places_per_nm2": 1.2, "r²SCAN": {"site_without_the_guest": {"neighbours": "1 O at a mean 2.15 Å and 9 Ir at a mean 2.71 Å", "Voronoi_volume_A3": 14.3}, "guest_off_that_site_A": 1.99, "guest_to_neighbours_A": {"O": [1.88, 1.91, 1.91, 2.3]}, "guest_Voronoi_volume_A3": 12.6, "largest_move_of_the_host_A": 0.66, "guest_Bader_charge_e": 2.05, "segregation_energy_eV": -1.82}}, {"form": "off its site, 0.6 Å from the plane, towards the SiO2, with one Ir site left empty 1.6 Å away", "such_places_per_nm2": 1.2, "r²SCAN": {"site_without_the_guest": {"neighbours": "1 O at a mean 2.18 Å and 9 Ir at a mean 2.70 Å", "Voronoi_volume_A3": 14.3}, "guest_off_that_site_A": 1.65, "guest_to_neighbours_A": {"O": [1.91, 1.97, 2.09, 2.34], "Si": [2.61]}, "guest_Voronoi_volume_A3": 12.3, "largest_move_of_the_host_A": 0.59, "guest_Bader_charge_e": 2.0, "segregation_energy_eV": -1.75}}, {"form": "in place of Ir, 0.9 Å from the plane (the tightest site)", "such_places_per_nm2": 1.2, "r²SCAN": {"site_without_the_guest": {"neighbours": "1 O at a mean 1.94 Å and 9 Ir at a mean 2.71 Å", "Voronoi_volume_A3": 13.2}, "guest_to_neighbours_A": {"O": [1.77]}, "guest_Voronoi_volume_A3": 13.6, "largest_move_of_the_host_A": 0.11, "guest_Bader_charge_e": 1.79, "segregation_energy_eV": -0.97}}, {"form": "in place of Ir, 1.0 Å from the plane (the roomiest site)", "such_places_per_nm2": 1.2, "r²SCAN": {"site_without_the_guest": {"neighbours": "9 Ir at a mean 2.69 Å, 5 O at a mean 3.34 Å and 2 Si at a mean 3.95 Å", "Voronoi_volume_A3": 16.3}, "guest_to_neighbours_A": {"Ir": [2.66, 2.68, 2.69, 2.7, 2.7, 2.72, 2.73, 2.74, 2.77], "O": [2.88, 3.16, 3.32, 3.35, 3.37], "Si": [3.44, 4.29]}, "guest_Voronoi_volume_A3": 16.0, "largest_move_of_the_host_A": 0.11, "guest_Bader_charge_e": 1.62, "segregation_energy_eV": -0.27}}], "lowest_form": {"segregation_energy_eV": {"r²SCAN": -2.92, "PBEsol": -2.51, "RPBE": -2.36}, "agreement": "The methods agree on the sign. In r²SCAN, PBEsol and RPBE the interface binds the guest. They span 0.56 eV, or 19% of the largest."}, "cohesion": {"method": "The cell is parted between its two materials by 13 Å of vacuum, with a dipole correction, and relaxed. The change in the work of separation is the guest's energy on the faces less that in its lowest form at the interface (Rice and Wang's measure), so a positive one strengthens it and a negative one embrittles it. This is ideal brittle parting, with no plasticity, and it matters only as far as the guest gathers there. r²SCAN relaxed 3 of the potential's forms on the faces. The two materials stay joined at the cell's second interface.", "lab_check": "This sort missed its lab check, of the sign of a guest's effect on adhesion. With the guest in the lowest form that counted on either face, r²SCAN (in some cases r²SCAN+rVV10) had the right sign in 12 of 13 cases where it lowers a measured adhesion, and in 6 of 11 where it raises one (3 of 11 before we found values on oxides' faces unsound, and stopped counting them). With the guest kept on the wire's face those were 9 of 13 and 9 of 11. Most of the measurements are loose, and a bare face can be far more reactive than a real one.", "doubts": ["The bare oxygen-rich face is far more reactive than a real one, and the lowest way of pairing its oxygens wasn't searched for.", "Some of these results are doubtful; see the notes after them."], "with_the_guest_on_the_face_of_the_wire": {"form": "in place of Ir, 2.1 Å beneath the outermost plane of the face of Ir", "r²SCAN": {"site_without_the_guest": {"neighbours": "12 Ir at a mean 2.71 Å", "Voronoi_volume_A3": 14.0}, "guest_to_neighbours_A": {"Ir": [2.61, 2.61, 2.61, 2.69, 2.69, 2.69, 2.7, 2.7, 2.7, 2.76, 2.77, 2.77]}, "guest_Voronoi_volume_A3": 13.8, "largest_move_of_the_host_A": 0.04, "guest_Bader_charge_e": 1.63, "change_in_work_function_eV": -0.08}, "change_in_work_of_separation_eV_per_guest": {"r²SCAN": 2.32, "PBEsol": 1.99, "RPBE": 1.83}, "at_this_coverage": {"r²SCAN": {"J_m2": 0.45, "percent_of_the_clean_work": 12.8}}}, "with_the_guest_on_the_face_of_the_other_material": "No value is given. That parting may be the easier one.", "notes_on_the_results": {"doubts": ["So its faces are metastable, and the value of a guest that disturbs them is unsure by up to about 3.6 eV."]}}, "structure": {"about": "The lowest form at the interface, relaxed in r²SCAN, in Å, from the guest outwards. The interface is normal to z.", "cell": [[9.515, 2.354, 0.0], [-6.797, 7.063, 0.0], [0.9, 0.048, 23.887]], "atoms": "Ti 0.00 0.00 0.00; O -1.75 -0.29 0.62; O 0.33 1.85 -0.06; O 1.92 -0.39 -0.02; O -0.11 -1.92 1.18; Ir -0.80 -0.37 -2.24; Si -1.78 -1.88 0.92; Ir 1.97 -0.36 -2.17; Ir 0.58 1.99 -2.18; Si -0.44 3.07 0.79; O -1.67 2.31 1.48; Si 0.80 -2.11 2.53; Si 3.04 -1.34 0.74; O -2.16 -2.83 -0.29; Ir 0.56 -2.69 -2.29; O 2.33 -1.81 2.13; O 1.47 1.26 3.09; Ir -2.18 1.96 -2.27; O 0.33 -1.02 3.63; O 0.61 3.51 1.93; Ir -2.14 -2.70 -2.23; Ir -3.53 -0.31 -2.19; O -2.65 -2.41 2.15; O 3.29 -2.63 -0.17; Si -2.97 1.90 2.34; Si 1.86 2.77 2.63; O -2.84 0.49 3.12; O 3.08 2.69 1.58; Si 0.98 0.30 4.31; Ir 0.56 0.41 -4.39; Ir 3.35 1.98 -2.21; O 4.33 -0.46 1.17; O 0.53 -3.59 3.05; O -4.23 1.76 1.34; Ir 3.30 -2.71 -2.17; Ir -0.80 -1.95 -4.42; O -4.88 -0.27 -0.43; Ir -2.18 0.41 -4.40; Ir 1.94 -1.93 -4.39; Ir 4.66 -0.37 -2.28; Ir -0.79 2.77 -4.38; O -0.17 1.02 5.18; Ir 1.93 2.74 -4.32; Ir 3.28 0.41 -4.39; Si -5.39 0.98 0.53; O -3.08 3.05 3.47; Si -3.65 -0.40 4.20; O 2.23 -0.10 5.24; Ir -4.89 2.07 -2.25; O 2.23 3.64 3.93; O -2.55 -1.09 5.14; Si 5.30 -0.38 2.48; Ir -3.50 -1.94 -4.40; O -0.80 3.51 4.88; O 4.91 0.85 3.46; Si -0.14 -4.28 4.35; O -1.42 -3.44 4.84; Ir -3.51 2.78 -4.37; O 5.18 -1.79 3.22; Si -0.19 2.45 5.94; O -6.10 2.08 -0.47; Si -1.77 -2.27 5.90; Ir -4.87 0.43 -4.43; O 6.01 -2.79 -0.19; Ir 4.66 -1.96 -4.35; Ir 0.56 -1.15 -6.60; Ir -0.79 1.20 -6.60; O -0.44 -1.69 6.60; O -4.63 0.51 5.08; O 3.71 -2.27 5.36; Si 4.65 -2.92 4.24; Ir 6.01 -2.74 -2.18; Ir 1.92 1.20 -6.58; Si 3.03 -1.10 6.23; Ir -2.16 -1.16 -6.59; O 1.34 2.70 6.40; Ir 3.28 -1.16 -6.59; Ir 0.56 3.55 -6.59; Ir -0.80 -3.53 -6.62; Ir -3.52 1.19 -6.62; Ir 1.92 -3.51 -6.59; O -1.10 2.50 7.25; Ir -2.14 3.56 -6.60; O 2.04 -1.77 7.32; O -3.65 2.29 6.76; O -2.73 -2.87 7.04; Ir -7.53 2.00 -2.20; Si 0.54 -1.95 7.86; Si -4.98 1.60 6.21; O 4.19 -0.28 6.96; Ir -6.24 2.78 -4.44; Ir -4.88 -1.16 -6.62; O -5.86 2.78 5.54; Si 2.22 2.75 7.77; Si -2.55 2.34 7.92; Ir 7.37 -1.96 -4.33; Ir -0.80 -0.38 -8.81; Ir 6.00 -1.15 -6.60; O 2.43 1.35 8.59; Ir 1.92 -0.38 -8.83; O 0.25 -0.78 9.02; Ir 0.56 1.98 -8.83; Ir -6.24 1.19 -6.59; O -2.50 0.98 8.79; O 0.26 -3.35 8.62; Ir 0.55 -2.74 -8.83; Ir -2.16 1.97 -8.83; O -5.81 0.93 7.40; Ir -2.16 -2.73 -8.84; Ir -3.53 -0.38 -8.84; Ir 3.27 1.97 -8.82; O 1.41 3.76 8.75; Si 5.48 -0.18 7.91; O -4.03 -1.12 8.69; Ir 3.28 -2.73 -8.80; Ir 4.63 -0.38 -8.82; O -2.79 3.60 8.96; Ir -4.89 1.98 -8.81; O 5.51 -1.33 9.08; Ir 0.08 1.25 10.74; Ir -1.22 -1.15 10.70; Ir 1.45 -1.12 10.70; Ir 2.76 1.26 10.58; Ir 6.00 -2.74 -8.83; Ir 0.57 0.42 -11.02; Ir -2.63 1.17 10.74; Ir 0.13 -3.48 10.62; Ir -0.80 -1.96 -11.01; Ir -2.17 0.40 -11.00; Ir 1.43 3.62 10.67; Ir -1.33 3.52 10.72; Ir 1.90 -1.93 -11.07; Ir -4.02 -1.10 10.66; Ir -0.81 2.78 -11.08; Ir 1.90 2.77 -11.05; Ir 4.17 -1.13 10.71; Ir 3.26 0.42 -11.08; Ir 2.83 -3.51 10.66; Ir -3.52 -1.93 -11.09; Ir -7.60 1.97 -8.81; Ir -3.54 2.75 -10.99; Ir -5.34 1.24 10.72; Ir 4.63 -1.95 -10.98; Ir -4.90 0.40 -11.03; Ir -2.16 -4.29 -11.09; Ir 6.83 -1.14 10.70; Ir -6.24 2.78 -11.07"}, "notes_on_the_results": {"doubts": ["A form that counts at the interface moves three or more of the host's atoms by over 0.6 Å in this narrow cell, so its energy may depend on the coverage. "]}, "run_times": ["relaxations with the learned potential PET-MAD, which propose the guest's sites, 3 runs (108 to 146 atoms): 218 to 426 s each on 16 vCPUs (AMD EPYC, Intel Xeon).", "r²SCAN relaxation, 4 runs (108 to 109 atoms): 135 to 568 s each on 8 vCPUs (AMD EPYC).", "r²SCAN single point, with a search for lower electronic states, in the DFT code, 8 runs (108 to 147 atoms): 302 to 1,277 s each on 16 vCPUs (AMD EPYC).", "r²SCAN single point, with a search for lower electronic states, in the DFT code, 5 runs (108 to 147 atoms): 42 to 78 s each on one H200.", "PBEsol stresses of the perfect crystal, for its lattice, in the DFT code (1 atoms): 5 s on 16 vCPUs (AMD EPYC).", "PBEsol single point, with a search for lower electronic states, in the DFT code, 3 runs (108 to 147 atoms): 205 to 1,909 s each on 16 vCPUs (Intel Xeon).", "PBEsol single point, with a search for lower electronic states, in the DFT code, 4 runs (108 to 147 atoms): 22 to 30 s each on one H200.", "RPBE stresses of the perfect crystal, for its lattice, in the DFT code (1 atoms): 5 s on 16 vCPUs (AMD EPYC).", "RPBE single point, with a search for lower electronic states, in the DFT code, 3 runs (108 to 147 atoms): 185 to 1,212 s each on 16 vCPUs (AMD EPYC, Intel Xeon).", "RPBE single point, with a search for lower electronic states, in the DFT code, 3 runs (108 to 146 atoms): 26 to 38 s each on one H100.", "r²SCAN relaxation, 2 runs (145 to 146 atoms): 18 to 23 s each on one H100.", "r²SCAN relaxation, 16 runs (145 to 147 atoms): 268 to 860 s each on 16 vCPUs (AMD EPYC, Intel Xeon).", "RPBE single point, with a search for lower electronic states, in the DFT code (147 atoms): 26 s on one H200.", "r²SCAN relaxation, 5 runs (146 to 147 atoms): 16 to 22 s each on one H200."]}